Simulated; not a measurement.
{"formula": "Ca2TiSnSi2O10", "space_group": "P-1", "property": "point defect", "of": {"defect": "O vacancy", "site": ["O", "2i", 0.2682, 0.3871, 0.5994]}, "method": {"name": "DD-RSH-CAM supercell at one k-point, with the atoms held where r²SCAN left them after a search in PBEsol, and corrected for its size", "program": "VASP 6.6.1, with our DFT code for the band gap and the permittivities, and pydefect 0.10.1 for the correction", "known_error": "Seven anion vacancies' levels were 0.2 eV from measured ones on average."}, "notes": ["Charges from +2 to 0 were calculated, in a supercell of 80 atoms whose images lie 10.1 Å apart. There, at one mean-value k-point, away from Γ, VASP relaxed eight defect structures with PBEsol, and then, with r²SCAN, the best at each charge that the defect held. A relaxation stops, often at its first step in the second functional, once it is predicted to gain under 4 meV more in the first or 8 meV in the second, and that gain is counted. One that runs out of steps may have up to 50 meV left. The size correction (after Kumagai and Oba) uses a static permittivity of 11 to 21 by axis. Of three sites it is on the one that is lowest at a charge of +2, by 0.76 and 2.02 eV in PBEsol. Its other charges were started only there, and on another site its levels may differ. Of the five sites that O has, only three were calculated.", "VASP then ran DD-RSH-CAM on three of the defect's structures and on the perfect cell, with the atoms held. Those are the states that were stable in r²SCAN or might become so, and the hybrid hasn't tested any other charge. The valence-band top is the perfect cell's highest level, moved by r²SCAN's step from its k-point to the true top, and the gap of 7.1 eV is DD-RSH-CAM's by our DFT code. These values leave out spin–orbit coupling, which hardly changes the ground state's gap. DD-RSH-CAM's share of exact exchange falls from 100% at short range to 28% at long range, which is the inverse of the crystal's electronic permittivity, and is half way between at 0.3 Å. Where a band edge is made of d levels whose shell isn't full, DD-RSH-CAM's gap can be far too wide: by 1 to 3 eV in the monoxides from MnO to NiO (Liu et al., 2020, J. Phys.: Condens. Matter 32, 015502). In our tests it is 0.7 eV too wide in TiO₂, whose shell is empty, and in LiCoO₂, whose cobalt has no moment, it is 6.5 eV where HSE06 gives 4.2.", "Only the nearest neighbours are listed, so longer bonds may be left out.", "The remaining notes are on the crystal's structure and ground state.", "In a wide-gap oxide of Ti, V, Nb, Ta, Mo or W, the gap in r²SCAN is typically 0 to 15% below the measured edge of absorption, by our tests."], "caution": "Some of these results are doubtful; see the notes after them.", "values": {"host_band_gap_eV": 7.09, "stable_charges": [2, 0], "further_charges_may_be_stable": true, "transition_levels": [{"charges": "+2/0", "above_valence_band_eV": 4.92, "below_conduction_band_eV": 2.17}]}, "structure": {"cell": {"a": 5.462, "b": 5.534, "c": 7.132, "alpha": 104.47, "beta": 103.35, "gamma": 106.02}, "sites": [["Ca", "2i", 0.3334, 0.6666, 0.2245], ["Ti", "1a", 0, 0, 0], ["Sn", "1b", 0, 0, 0.5], ["Si", "2i", 0.3211, 0.6837, 0.7513], ["O", "2i", 0.0799, 0.9243, 0.2405], ["O", "2i", 0.1001, 0.6843, 0.8735], ["O", "2i", 0.2682, 0.3871, 0.5994], ["O", "2i", 0.3222, 0.8879, 0.6206], ["O", "2i", 0.386, 0.2418, 0.0783]], "relaxed_in": "r²SCAN", "starting_structure": "a calculated one from the Materials Project"}, "ground_state": {"method": "r²SCAN", "program": "our DFT code", "energy_above_hull_meV_per_atom": 1, "magnetic_order": "none"}, "notes_on_the_results": {"notes": ["As the Fermi level rises through the gap, the defect's charge seems to go from +2 to 0. (+2/0) lies 4.92 eV above the valence-band top and 2.17 eV below the conduction-band bottom. It takes more than one electron at once (negative U), and there the charge +1 lies 0.37 eV higher. No negative state was found to be stable in the gap.", "Counting from the valence-band top, the study from r²SCAN's energies, in HSE06's gap of 5.0 eV, has (+2/0) at 3.60 eV. That puts (+2/0) 1.45 eV below HSE06's conduction-band bottom.", "At a charge of +2, one Si atom nearby moves 1.0 Å away from the site, and then has 4 O at 1.61 to 1.72 Å. At a charge of 0, its nearest Si (at first 1.63 Å away) moves about 0.9 Å outwards.", "No run was made at a negative charge, since the search stops where PBEsol shows no level of the defect's own for more electrons, so such a state isn't ruled out.", "The study in r²SCAN has these doubts, which the hybrid hasn't tested. A separate search, for the crystal's doping limits, found this defect lower, with a formation energy at the valence-band top of −5.33 eV at a charge of +3, though perhaps on another site. So a stable charge or a level may be missing or wrong here."]}, "run_times": {"this_property": ["Our DFT code, r²SCAN DFPT permittivity and Born charges with their ground state (16 atoms, 60 k-points, further k-points of its own for the field's response): 12 s on 16 vCPUs (Intel Xeon).", "Our DFT code, RPA@r²SCAN dielectric matrix at one q-point with its ground state (16 atoms, 4 k-points, 792 empty bands, 150 eV screening cutoff): 30 s on 16 vCPUs (Intel Xeon).", "Our DFT code, DD-RSH-CAM single point (16 atoms, 36 k-points): 59 s on 16 vCPUs (Intel Xeon).", "Our DFT code, DD-RSH-CAM's screened stand-in single point with band energies (16 atoms, 36 k-points, bands at 6 k-points): 1.7 min on 16 vCPUs (Intel Xeon).", "Our DFT code, r²SCAN single point (16 atoms, 60 k-points): 14 s on 4 vCPUs (Intel Xeon).", "Our DFT code, HSE06 single point with band energies (16 atoms, 36 k-points, bands at 6 k-points): 74 s on 16 vCPUs (AMD EPYC).", "Our DFT code, r²SCAN single point with band energies (16 atoms, 120 k-points, bands at 4 k-points): 10 s on 16 vCPUs (AMD EPYC).", "Our DFT code, r²SCAN DFPT Γ-point phonons, permittivity and Born charges with their ground state (16 atoms, 60 k-points, further k-points of its own for the field's response): 32 s on 16 vCPUs (AMD EPYC).", "pydefect, finite-size charge corrections, 10 runs: 2 to 3 s each on 4 vCPUs (AMD EPYC), summing to 29 s.", "Its runs, timed or not, include those on the perfect crystal, and the semilocal search for the defect's structures."]}}